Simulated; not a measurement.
{"formula": "CsRb2SbCl6", "space_group": "R3", "property": "Bader charges", "method": {"name": "r²SCAN+rVV10, with Bader's analysis of the density", "program": "our DFT code", "known_error": "In our tests on over 100 crystals, our DFT code's and VASP's mean charges of an element differed by 0.01 e in the median, and by about 0.3 e at most, in perchlorates, where our DFT code's match a calculation with all the electrons."}, "notes": ["A Bader charge is not an oxidation state: in a salt it's usually smaller, and in an alloy it also counts how the atoms share the space.", "Our own script averages the atoms' charges, and gives any maximum of the density on a bond between two like atoms of a non-metal or metalloid to those atoms.", "The values leave out spin–orbit coupling.", "The remaining notes are on the crystal's structure and ground state.", "The gap of a halide in r²SCAN+rVV10 is typically 25 to 35% too narrow, by our tests.", "With spin–orbit coupling a gap in r²SCAN+rVV10 is usually too narrow, so it needn't be nearer the real one than the gap without."], "structure": {"cell": {"a": 8.091, "c": 19.445}, "sites": [["Cs", "3a", 0, 0, 0], ["Rb", "3a", 0, 0, 0.2185], ["Rb", "3a", 0, 0, 0.7338], ["Sb", "3a", 0, 0, 0.5137], ["Cl", "9b", 0.0084, 0.7518, 0.5968], ["Cl", "9b", 0.0624, 0.3536, 0.1111]], "relaxed_in": "r²SCAN+rVV10", "starting_structure": "a calculated one from the Alexandria database"}, "values": {"mean_charges_e": {"Cs": 0.87, "Rb": 0.88, "Sb": 1.72, "Cl": -0.72}, "mean_basin_volumes_Å3": {"Cs": 38.0, "Rb": 28.8, "Sb": 19.1, "Cl": 36.7}}, "ground_state": {"method": "r²SCAN+rVV10", "program": "our DFT code", "energy_above_hull_meV_per_atom": 61, "magnetic_order": "none"}, "notes_on_the_results": {"notes": ["The basins leave out 9% of the cell, where the density is under 0.001 electrons per bohr³."]}, "run_times": {"this_property": ["Our DFT code, r²SCAN+rVV10 single point with Bader charges (10 atoms, 5×5×5 k-mesh): 42 s on 4 vCPUs (Intel Xeon)."]}}